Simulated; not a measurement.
{"material": "amorphous SiO₂/largely crystalline HfO₂ with an oxide layer of 75% In and 25% Ge", "family": "dipole layers between amorphous silica and largely crystalline hafnia", "design": {"dopant": "Ge", "codopant": "In", "share": 75}, "added_cations_1e14_per_cm2": {"Ge": 1.81, "In": 5.44}, "method": "Learned potentials made this structure. NEP89 quenched the two films, and PET-MAD relaxed them, and then, with every mass set to 25 u, melted the middle of the stack at 5000 K, held it at 3200 K for 4.5 ps, cooled it to 1400 K in 9 ps and then to 100 K, and relaxed it. r²SCAN at 500 eV (PAW, Γ point, dipole correction) then relaxed it for up to 12 steps, towards 0.12 eV/Å. Atoms tagged 0 stayed where the potentials put them, and those tagged 2 moved as one body. The undoped stacks' and crystalline oxides' values were calculated beforehand in the DFT code, with the same PAW files. A threshold shift is the vacuum step of a blank, which is the same stack with a layer of HfO₂, less this stack's.", "check_against_measurements": "This method missed its check: for six elements, differences between mean shifts were 0.32 V off, where 0.25 was allowed and predicting no change gives 0.44. That supports a large change's direction, and not its size. The other quantities are unchecked. No measured shift was compared for Ge. No measured shift was compared for In.", "limits": "There is no silicon channel, gate metal or fixed charge, and the layer was put at the interface by hand. The potentials have no explicit long-range electrostatics. PET-MAD's energies favour large dipoles more than r²SCAN's do, so it probably exaggerates differences between layers. The slab's free faces can set its gap. The melt's height is fixed by an assumed volume for each oxide, which the added thickness mostly repeats.", "note": "This is one small glass. Its step scatters from glass to glass by 0.6 to 1.2 V, depending on the layer, so only the mean of many is a prediction. A state's shares are as the DFT code divides it among the atoms, and another division would give other shares.", "zero_of_the_shifts": "The blank only adds HfO₂ to HfO₂, which should shift nothing, yet its vacuum step lies 0.26 ± 0.05 V from that of the stack with no layer, for an unknown cause. So the zero of these shifts is unsure by about that much, and those from the blank were mostly more negative than the measured ones. This layer's mean shift is negative from the blank and positive from the stack with no layer, so the calculation doesn't show which way it moves a threshold.", "threshold_shift_of_all_cells_V": {"mean": -0.143, "standard_error": 0.076, "cells": 127, "mean_from_the_stack_with_no_layer": 0.118}, "r2SCAN": {"vacuum_step_hafnia_less_silica_eV": -1.104, "slab_gap_eV": 3.31, "highest_filled_state_shares": {"O": 0.96, "Si": 0.0, "Hf": 0.04, "In": 0.0, "Ge": 0.0}, "lowest_empty_state_shares": {"O": 0.58, "Si": 0.03, "Hf": 0.06, "In": 0.29, "Ge": 0.04}, "threshold_shift_V": -1.282, "largest_force_left_eV_per_angstrom": 0.075, "dopants": {"Ge": {"effective_coordination_number": 4.39, "oxygen_bond_angstrom": 1.798, "share_of_its_oxygens_on_Si": 0.0, "share_of_its_oxygens_on_Hf": 0.78}, "In": {"effective_coordination_number": 4.57, "oxygen_bond_angstrom": 2.121, "share_of_its_oxygens_on_Si": 0.46, "share_of_its_oxygens_on_Hf": 0.54}}, "Si_O_Si_bridges": 43, "oxygens_on_one_Si": 10, "O_O_bonds": 0}, "structure_from_the_learned_potentials": {"cell_angstrom": [10.5, 10.5, 29.0], "elements": "O Si Si Si O O O Si O O O Si Si O Si O Si Si Si O Si O O Si O O O Si Si O O O O O Si O O Si O O Si O O O O Si O O Si O O O O Si O Si O O O Si Si O O Si O O O O O O O O Hf O O Hf O O O O Hf O O Hf Hf O Hf O O O Hf O Hf O O O O O Hf O Hf O O O Hf O O Hf O O Hf Hf O O Hf O O O O Hf Hf O O O O Hf O Hf O O Hf O O O Hf O O O Hf O Hf O O Hf O O O In In In Ge O O O O In O Ge In O O O O In O", "tags": "111000111110010001101110010110011100010110000011001010110000011100100001212122111212211222111112212121112212111121222211221111222212112222221121111111111111111111111", "positions_angstrom": [[1.69, 1.212, 12.923], [4.132, 4.28, 11.576], [6.36, 7.456, 9.228], [1.159, 3.825, 6.059], [6.919, 7.622, 6.075], [6.469, 1.469, 6.296], [9.891, 4.266, 10.036], [8.644, 3.638, 10.875], [9.74, 10.446, 15.641], [7.691, 0.587, 11.212], [3.125, 3.657, 17.965], [8.874, 3.632, 6.385], [10.361, 4.846, 8.56], [4.22, 0.884, 13.875], [3.841, 4.795, 5.863], [1.033, 4.197, 7.646], [7.846, 0.888, 6.974], [7.068, 1.285, 9.879], [4.672, 9.977, 10.008], [4.77, 3.497, 5.464], [6.692, 5.932, 11.764], [10.178, 0.746, 10.452], [5.47, 8.564, 9.97], [8.081, 8.376, 6.959], [1.217, 0.791, 8.296], [7.854, 4.712, 11.896], [1.856, 8.238, 7.477], [4.376, 9.908, 13.161], [0.688, 10.349, 9.534], [8.982, 2.022, 6.678], [10.392, 9.069, 8.929], [4.1, 3.912, 9.974], [7.077, 6.786, 13.098], [8.127, 8.754, 14.406], [2.26, 1.358, 7.193], [3.602, 4.779, 7.462], [3.718, 9.927, 8.687], [8.741, 10.274, 14.428], [2.317, 4.683, 5.271], [7.512, 2.869, 10.006], [2.649, 1.447, 14.178], [7.567, 8.204, 8.518], [1.594, 2.268, 6.045], [10.159, 4.002, 5.433], [4.715, 6.122, 5.542], [6.066, 3.047, 6.347], [5.133, 5.608, 11.734], [5.523, 0.86, 9.809], [0.318, 7.854, 7.952], [0.245, 6.421, 8.726], [1.721, 9.694, 10.572], [8.157, 9.908, 6.418], [9.55, 0.036, 12.965], [4.162, 3.597, 8.405], [9.238, 2.598, 11.993], [6.71, 7.97, 14.211], [7.372, 3.883, 5.823], [3.384, 2.216, 8.006], [7.768, 0.681, 8.559], [3.17, 9.232, 7.31], [5.41, 7.195, 6.551], [4.941, 3.187, 12.45], [7.081, 6.54, 10.338], [9.185, 0.985, 11.69], [5.585, 6.609, 8.066], [2.811, 0.039, 6.417], [4.201, 10.053, 11.557], [9.612, 7.793, 6.832], [8.996, 4.578, 7.707], [4.389, 8.449, 6.619], [5.712, 3.369, 7.919], [3.049, 9.135, 13.7], [4.245, 10.436, 23.3], [9.814, 3.698, 19.32], [5.717, 10.438, 21.916], [2.153, 9.19, 15.668], [2.952, 8.694, 23.673], [8.237, 6.936, 21.721], [4.261, 1.19, 18.756], [7.117, 8.671, 20.065], [0.5, 8.247, 18.408], [8.24, 3.437, 21.722], [6.614, 9.973, 17.734], [4.245, 3.437, 23.303], [6.829, 5.19, 22.207], [1.867, 6.024, 15.181], [2.883, 5.499, 16.905], [5.712, 6.938, 21.913], [0.146, 1.686, 23.724], [0.145, 8.688, 23.726], [5.377, 8.34, 17.577], [1.695, 10.03, 17.832], [7.856, 3.403, 19.332], [7.053, 1.674, 20.104], [4.513, 6.31, 18.097], [2.992, 10.438, 21.715], [5.393, 8.686, 23.729], [1.782, 8.606, 20.069], [9.497, 3.437, 23.304], [7.121, 5.152, 20.104], [1.578, 5.191, 22.202], [8.339, 1.61, 17.908], [0.515, 8.076, 16.408], [8.107, 4.506, 17.515], [1.582, 1.689, 22.2], [0.461, 6.94, 21.911], [0.727, 8.456, 14.085], [6.832, 1.687, 22.209], [1.703, 1.629, 19.982], [9.617, 9.819, 18.782], [2.87, 10.486, 19.486], [7.971, 6.875, 19.602], [5.717, 3.438, 21.916], [6.951, 7.0, 17.899], [1.581, 8.69, 22.199], [0.466, 10.439, 21.91], [0.143, 5.188, 23.726], [5.39, 5.188, 23.729], [10.208, 3.612, 14.862], [1.304, 3.527, 19.211], [9.495, 6.938, 23.303], [8.243, 10.431, 21.723], [6.927, 4.346, 14.985], [5.947, 3.647, 18.176], [2.202, 7.157, 17.989], [7.813, 10.452, 19.392], [2.99, 3.44, 21.719], [9.5, 10.435, 23.302], [8.203, 5.19, 23.677], [8.206, 1.69, 23.678], [9.962, 4.186, 16.79], [2.95, 5.193, 23.672], [5.099, 2.049, 16.234], [2.01, 5.285, 20.062], [6.83, 8.688, 22.206], [2.985, 6.947, 21.717], [0.464, 3.44, 21.911], [2.953, 1.69, 23.672], [4.242, 6.939, 23.301], [5.393, 1.687, 23.729], [3.227, 6.997, 19.657], [9.798, 6.874, 19.061], [8.203, 8.687, 23.679], [6.354, 5.348, 16.752], [4.532, 4.853, 15.902], [9.431, 6.049, 15.745], [4.254, 8.796, 19.236], [8.69, 4.865, 14.004], [1.439, 4.407, 13.674], [1.302, 9.707, 12.53], [0.256, 6.923, 14.895], [2.091, 0.624, 15.464], [3.948, 8.748, 16.322], [7.527, 0.848, 14.536], [1.036, 4.985, 17.582], [5.014, 3.337, 14.467], [2.658, 4.655, 12.07], [4.549, 2.644, 17.85], [10.398, 0.748, 17.356], [0.633, 2.578, 17.418], [2.821, 3.025, 14.56], [5.687, 9.055, 13.566], [10.416, 5.917, 13.339], [6.937, 1.111, 16.44], [6.186, 7.265, 15.57]]}, "structure_after_r2SCAN": {"cell_angstrom": [10.5, 10.5, 29.0], "elements": "O Si Si Si O O O Si O O O Si Si O Si O Si Si Si O Si O O Si O O O Si Si O O O O O Si O O Si O O Si O O O O Si O O Si O O O O Si O Si O O O Si Si O O Si O O O O O O O O Hf O O Hf O O O O Hf O O Hf Hf O Hf O O O Hf O Hf O O O O O Hf O Hf O O O Hf O O Hf O O Hf Hf O O Hf O O O O Hf Hf O O O O Hf O Hf O O Hf O O O Hf O O O Hf O Hf O O Hf O O O In In In Ge O O O O In O Ge In O O O O In O", "tags": "111000111110010001101110010110011100010110000011001010110000011100100001212122111212211222111112212121112212111121222211221111222212112222221121111111111111111111111", "positions_angstrom": [[1.805, 1.143, 12.853], [4.234, 4.163, 11.574], [6.368, 7.441, 9.224], [1.159, 3.825, 6.059], [6.919, 7.622, 6.075], [6.469, 1.469, 6.296], [9.945, 4.22, 10.02], [8.702, 3.59, 10.854], [9.559, 10.486, 15.612], [7.738, 0.553, 11.199], [3.436, 3.514, 17.812], [8.874, 3.632, 6.385], [10.361, 4.846, 8.56], [4.287, 0.74, 13.892], [3.841, 4.795, 5.863], [1.033, 4.197, 7.646], [7.846, 0.888, 6.974], [7.087, 1.266, 9.887], [4.691, 9.967, 9.987], [4.77, 3.497, 5.464], [6.771, 5.85, 11.734], [10.204, 0.77, 10.393], [5.482, 8.55, 9.966], [8.081, 8.376, 6.959], [1.217, 0.791, 8.296], [7.946, 4.67, 11.854], [1.856, 8.238, 7.477], [4.472, 9.808, 13.109], [0.706, 10.343, 9.515], [8.982, 2.022, 6.678], [10.392, 9.069, 8.929], [4.146, 3.89, 9.966], [7.188, 6.712, 13.033], [8.236, 8.686, 14.252], [2.26, 1.358, 7.193], [3.602, 4.779, 7.462], [3.718, 9.927, 8.687], [8.766, 10.219, 14.26], [2.317, 4.683, 5.271], [7.548, 2.841, 10.004], [2.728, 1.331, 14.141], [7.567, 8.204, 8.518], [1.594, 2.268, 6.045], [10.159, 4.002, 5.433], [4.715, 6.122, 5.542], [6.066, 3.047, 6.347], [5.227, 5.479, 11.786], [5.543, 0.849, 9.804], [0.318, 7.854, 7.952], [0.245, 6.421, 8.726], [1.757, 9.686, 10.524], [8.157, 9.908, 6.418], [9.67, -0.02, 12.877], [4.162, 3.597, 8.405], [9.296, 2.559, 11.981], [6.825, 7.896, 14.105], [7.372, 3.883, 5.823], [3.384, 2.216, 8.006], [7.768, 0.681, 8.559], [3.17, 9.232, 7.31], [5.41, 7.195, 6.551], [5.041, 3.015, 12.375], [7.076, 6.485, 10.302], [9.239, 0.956, 11.647], [5.585, 6.609, 8.066], [2.811, 0.039, 6.417], [4.228, 10.048, 11.532], [9.612, 7.793, 6.832], [8.996, 4.578, 7.707], [4.389, 8.449, 6.619], [5.712, 3.369, 7.919], [3.17, 8.975, 13.615], [4.65, 10.305, 23.12], [10.148, 3.622, 19.1], [6.122, 10.306, 21.735], [2.443, 8.976, 15.594], [3.357, 8.562, 23.492], [8.642, 6.804, 21.541], [4.627, 1.048, 18.622], [7.518, 8.568, 19.88], [0.818, 8.152, 18.3], [8.645, 3.305, 21.542], [6.995, 9.904, 17.551], [4.65, 3.305, 23.123], [7.234, 5.058, 22.027], [2.1, 6.005, 15.049], [3.15, 5.382, 16.734], [6.117, 6.806, 21.733], [0.551, 1.555, 23.543], [0.55, 8.556, 23.546], [5.749, 8.3, 17.4], [2.08, 9.892, 17.687], [8.187, 3.277, 19.192], [7.416, 1.531, 19.936], [4.822, 6.163, 17.903], [3.396, 10.306, 21.534], [5.798, 8.554, 23.548], [2.149, 8.465, 19.906], [9.902, 3.305, 23.123], [7.453, 5.039, 19.946], [1.983, 5.06, 22.021], [8.706, 1.627, 17.757], [0.725, 8.025, 16.312], [8.364, 4.458, 17.423], [1.987, 1.557, 22.02], [0.866, 6.808, 21.73], [0.802, 8.375, 13.993], [7.237, 1.555, 22.028], [2.078, 1.493, 19.819], [10.013, 9.772, 18.586], [3.244, 10.346, 19.333], [8.304, 6.747, 19.427], [6.122, 3.306, 21.736], [7.239, 6.9, 17.758], [1.986, 8.558, 22.018], [0.871, 10.307, 21.729], [0.548, 5.057, 23.546], [5.795, 5.057, 23.549], [10.397, 3.451, 14.813], [1.658, 3.384, 19.057], [9.9, 6.806, 23.123], [8.648, 10.299, 21.542], [7.144, 4.195, 14.918], [6.227, 3.54, 18.079], [2.541, 7.088, 17.775], [8.201, 10.346, 19.199], [3.394, 3.308, 21.539], [9.904, 10.303, 23.122], [8.608, 5.058, 23.496], [8.611, 1.558, 23.498], [10.221, 4.046, 16.761], [3.354, 5.062, 23.492], [5.429, 1.914, 16.123], [2.382, 5.164, 19.87], [7.235, 8.556, 22.026], [3.39, 6.815, 21.537], [0.869, 3.308, 21.73], [3.358, 1.558, 23.491], [4.647, 6.808, 23.121], [5.798, 1.555, 23.549], [3.582, 6.867, 19.459], [10.135, 6.764, 18.913], [8.608, 8.555, 23.499], [6.572, 5.229, 16.69], [4.779, 4.726, 15.73], [9.688, 5.921, 15.688], [4.622, 8.662, 19.08], [8.882, 4.736, 13.974], [1.575, 4.257, 13.66], [1.396, 9.631, 12.486], [0.443, 6.828, 14.792], [2.069, 0.41, 15.336], [4.286, 8.766, 16.191], [7.54, 0.783, 14.274], [1.34, 4.867, 17.429], [5.219, 3.147, 14.384], [2.767, 4.523, 12.078], [4.864, 2.506, 17.716], [10.842, 0.603, 17.05], [0.984, 2.451, 17.282], [2.96, 2.88, 14.572], [5.792, 8.952, 13.438], [10.572, 5.778, 13.266], [7.367, 1.095, 16.279], [6.368, 7.203, 15.487]]}, "run_times": ["melt and quench of 2 cells with the learned potential PET-MAD, 64 runs (165 atoms): 2,403 to 6,592 s each on 4 vCPUs (AMD EPYC, Intel Xeon).", "r²SCAN relaxation, 128 runs (165 atoms): 144 to 1,420 s each on 16 vCPUs (AMD EPYC, Intel Xeon).", "HSE06 single point, 4 runs (165 atoms): 436 to 690 s each on 16 vCPUs (AMD EPYC, Intel Xeon)."]}